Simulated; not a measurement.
{"formula": "AgZn5Ga2", "space_group": "I4/mmm", "property": "optical response and colour of a metal", "method": {"name": "r²SCAN", "program": "dft", "known_error": "In our tests on 21 metals, its reflectance near 633 nm missed the measured one by 4 percentage points in the median, but by 19 to 28 in copper, TiN and AuAl₂, and in an earlier test by 38 in VN."}, "notes": ["The spectrum is that of independent particles, without local fields or spin–orbit coupling. The free electrons' damping isn't calculated, but taken as 0.1 eV. The transitions between bands are smeared by 0.1 eV, and their lifetimes, which would smooth peaks and dips, are left out.", "A reflectance is a flat surface's at normal incidence, and the colour is that of its mirror reflection in daylight. They and ε are means over polarisations. The film is free-standing and has that mean ε, and the sunlight is AM1.5G. The sphere is far smaller than the wavelength, and a value for a range is a mean over photon energy.", "The lowest plasmon is taken as the first energy at which ε₁ rises through zero with an ε₂ under 2, or under 5 if that zero is sharp. The strongest peak of energy loss can lie far higher. Over 8 eV ε₁ often grazes zero, so the plasmon can be many eV wide, and another zero could have counted. Its energy hasn't been tested against measurement."], "structure": {"cell": {"a": 6.915, "c": 5.281}, "sites": [["Ag", "2a", 0, 0, 0], ["Zn", "2b", 0, 0, 0.5], ["Zn", "8f", 0.25, 0.25, 0.25], ["Ga", "4c", 0, 0.5, 0]], "relaxed_in": "r²SCAN", "starting_structure": "a calculated one from the Alexandria database"}, "values": {"unscreened_plasma_energy_of_free_electrons_eV": 9.45, "least_unscreened_plasma_energy_over_polarisations_eV": 8.11, "polarisation_of_plasmon_and_onset": "across c", "lowest_plasmon_eV": 12.37, "interband_onset_eV": null, "reflectance_percent": {"450 nm": 84, "550 nm": 84, "633 nm": 86, "650 nm": 87}, "permittivity_at_633_nm": {"ε1": -37, "ε2": 21}, "interband_ε2": {"0.5 eV": 82, "0.75 eV": 35, "1 eV": 40, "1.25 eV": 48, "1.5 eV": 48, "2 eV": 19, "3 eV": 8.3, "5 eV": 1.8}, "plasmonic_quality_−ε1/ε2_at_633_nm": 1.8, "colour_CIELAB": {"L*": 94, "a*": 1, "b*": 0, "C*": 1}, "sunlight_absorbed_by_an_opaque_piece_percent": 14, "daylight_through_a_10_nm_film_percent": 13, "width_of_hyperbolic_range_eV": 0.0, "absorption_of_a_small_sphere_in_water_um2_per_um3": {"400 to 700 nm": 5.1, "700 to 1350 nm": 1.3}, "mean_interband_ε2_from_800_to_2500_nm": 46}, "ground_state": {"method": "r²SCAN", "program": "dft", "energy_above_hull_meV_per_atom": 99, "magnetic_order": "none"}, "notes_on_the_results": {"notes": ["The free electrons' plasma energy is 9.45 eV (10.1 across c and 8.1 along c). The plasmon is given for light polarised across c, where the crystal conducts best. With the transitions between bands, the lowest plasmon lies at 12.37 eV, where that polarisation's ε₁ rises through zero and ε₂, with the free electrons' part, is 0.71.", "Up to 8 eV, the mean ε₂ of the transitions between bands has a local peak of 54 at 1.4 eV. For light polarised across c, the ε₂ of the transitions between bands is already over 1 at 0.3 eV, the lowest energy that is looked at, so no onset is given. A clear window, in which it stays under 1 just above the plasmon, is looked for only where the plasmon lies under 5 eV.", "At 633 nm, depending on the polarisation, it reflects 89% across c and 80% along c, a contrast of 10 points by the unrounded values.", "The absorption of a small sphere of it in water has no strong, clear peak between 0.5 and 5 eV, but rises to 96 μm² per μm³ by 5 eV. The sphere's plasmon needs ε₁ near −3.5 and a small ε₂.", "From 1.18 eV to 1.29 eV, ε₁ is negative for one polarisation and positive for another. But to count as hyperbolic it has to be larger in size than ε₂ in both, and no such range is 0.05 eV wide. Within that stretch it comes nearest at 1.24 eV, where ε is −73 + 45i across c and 2.2 + 68i along c."]}, "run_times": {"this_property": ["r²SCAN single point with independent-particle optics (8 atoms, 8×8×8 k-mesh, 94 bands, k·p interpolation between the k-points): 78 s on 4 vCPUs (AMD EPYC)."]}}